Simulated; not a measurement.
{"formula": "FeF4", "space_group": "P2_1/c", "property": "Bader charges", "method": {"name": "r²SCAN+U+rVV10 (U = 2.5 eV on Fe), with Bader's analysis of the density", "program": "our DFT code", "known_error": "In our tests on over 100 crystals, our DFT code's and VASP's mean charges of an element differed by 0.01 e in the median, and by about 0.3 e at most, in perchlorates, where our DFT code's match a calculation with all the electrons."}, "notes": ["Sites are numbered by element in the order of the structure's list, and are given only where an element's atoms differ by 0.05 e or more.", "A Bader charge is not an oxidation state: in a salt it's usually smaller, and in an alloy it also counts how the atoms share the space.", "Our own script averages the atoms' charges, and gives any maximum of the density on a bond between two like atoms of a non-metal or metalloid to those atoms.", "The remaining notes are on the crystal's structure and ground state.", "In our tests on five chlorides and bromides, the gap in r²SCAN with a U was up to 1.5 eV too narrow. We have tested no fluoride, whose gap may be several eV too narrow.", "r²SCAN+U+rVV10 can choose the wrong magnetic order, or give one to a crystal that really has none."], "structure": {"cell": {"a": 5.21, "b": 4.844, "c": 5.301, "beta": 117.88}, "sites": [["Fe", "2a", 0, 0, 0], ["F", "4e", 0.125, 0.1912, 0.3479], ["F", "4e", 0.3374, 0.644, 0.6275]], "relaxed_in": "r²SCAN+U+rVV10 (U = 2.5 eV on Fe)", "starting_structure": "a calculated one from the Open Quantum Materials Database"}, "values": {"mean_charges_e": {"Fe": 2.25, "F": -0.56}, "charges_of_unlike_sites_e": {"F1": -0.64, "F2": -0.48}, "mean_basin_volumes_Å3": {"Fe": 6.4, "F": 13.2}}, "ground_state": {"method": "r²SCAN+U+rVV10", "program": "our DFT code", "energy_above_hull_meV_per_atom": 27, "magnetic_order": "antiferromagnetic"}, "run_times": {"this_property": ["Our DFT code, r²SCAN+U+rVV10 single point with Bader charges (20 atoms, 168 k-points, spin-polarised): 33 s on 16 vCPUs (AMD EPYC)."]}}